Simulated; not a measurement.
{"formula": "Cs3TlCe2Se6", "space_group": "C2/m", "property": "band gap", "method": {"name": "HSE06, without phonons or spin–orbit coupling, but for the values that name the coupling", "program": "dft", "known_error": "In our three tests on gaps that end in an empty f level, HSE06 without spin–orbit coupling lay 0 to 1.1 eV above the measured optical gap."}, "notes": ["The change that spin–orbit coupling makes to the gap is from HSE06 made self-consistent with it.", "Coordinates of k are in the reciprocal axes of the conventional cell.", "The remaining notes are on the crystal's structure and ground state.", "r²SCAN leaves the 4f electron of trivalent Ce at the Fermi level, which can make an insulator a metal. A partly filled 4f shell has several states in r²SCAN, and a calculation can end in one that is up to 0.1 eV per atom above the lowest."], "caution": "The crystal's structure or ground state is in some doubt; see the notes after the results.", "values": {"band_gap_eV": 1.22, "gap_type": "direct", "valence_top_at": "zone-boundary point k = (0, 0, 0.5)", "conduction_bottom_at": "zone-boundary point k = (0, 0, 0.5)", "least_direct_gap_eV": 1.22, "band_gap_with_spin_orbit_eV": 1.08, "least_direct_gap_with_spin_orbit_eV": 1.08}, "structure": {"cell": {"a": 7.678, "b": 13.214, "c": 8.556, "beta": 106.97}, "sites": [["Cs", "2a", 0, 0, 0], ["Cs", "4g", 0, 0.3498, 0], ["Tl", "2d", 0, 0.5, 0.5], ["Ce", "4h", 0, 0.1682, 0.5], ["Se", "4i", 0.1927, 0, 0.684], ["Se", "8j", 0.2491, 0.1858, 0.3059]], "relaxed_in": "r²SCAN+rVV10", "starting_structure": "a calculated one from the Alexandria database"}, "ground_state": {"method": "r²SCAN+rVV10", "program": "dft", "energy_above_hull_meV_per_atom": 30, "band_gap_eV": 0.6, "band_gap_with_spin_orbit_eV": 0.52, "magnetic_order": "none"}, "notes_on_the_results": {"notes": ["The conduction bands are as low at Γ, to within 0.01 eV.", "The coupling changes the ground state's gap by at most a third, and on average narrows its direct gaps by under a third of the least one, so the bands are taken not to be inverted by it.", "The remaining notes are on the crystal's structure and ground state.", "Its Ce comes out tetravalent, with no moment, which is doubtful in a compound without N, O, F or Cl: in our tests Ce was trivalent in all 30 such compounds that had a gap and a measured structure, though most of their formulas ask for that. So the real crystal, if it exists, may have moments on Ce, and then a narrower gap or none, whatever the method's usual error."]}, "run_times": {"this_property": ["HSE06 single point with band energies (12 atoms, 36 k-points, bands at 3 k-points): 2.3 min on 32 vCPUs (Intel Xeon).", "HSE06 single point with band energies, 2 runs (12 atoms): 77 s (12 k-points, bands at 3 k-points) and 3.0 min (3×3×3 k-mesh, bands at 5 k-points) on 16 vCPUs (Intel Xeon).", "HSE06+SOC single point with band energies (12 atoms, 3×3×3 k-mesh, bands at 1 k-point): 18 min on 16 vCPUs (Intel Xeon).", "Together these used 7.3 vCPU-hours."]}}